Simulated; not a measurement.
{"formula": "Sc2WO6", "space_group": "P4_2/mnm", "property": "point defect", "of": {"defect": "Sc vacancy"}, "method": {"name": "r²SCAN supercell at one k-point, searched from several starting structures in PBEsol, corrected for its size, and set against HSE06's band edges", "program": "VASP 6.6.1, with our DFT code for the band edges and the permittivity, and pydefect 0.10.1 for the correction"}, "notes": ["At a charge of −1 or above, the vacancy's holes can bond the anions around it in many ways. So further starting structures brought those anions together, or moved one towards the empty site. The most promising new structures, if any, were also relaxed in r²SCAN, and count where it finds them clearly lower. A still lower one isn't ruled out.", "The remaining notes are on the crystal's structure and ground state.", "The gap in r²SCAN is typically 20 to 30% too narrow, by our tests.", "With spin–orbit coupling a gap in r²SCAN is usually too narrow, so it needn't be nearer the real one than the gap without."], "caution": "Some of these results are doubtful; see the notes after them.", "structure": {"cell": {"a": 4.755, "c": 9.333}, "sites": [["Sc", "4e", 0, 0, 0.3336], ["W", "2a", 0, 0, 0], ["O", "4f", 0.2875, 0.2875, 0], ["O", "8j", 0.3102, 0.3102, 0.347]], "relaxed_in": "r²SCAN", "starting_structure": "a calculated one from the Alexandria database"}, "values": {"host_band_gap_eV": 3.93, "stable_charges": null, "transition_levels": [{"charges": "+3/+2", "above_valence_band_eV": null, "below_conduction_band_eV": null}, {"charges": "+2/+1", "above_valence_band_eV": null, "below_conduction_band_eV": null}, {"charges": "+1/0", "above_valence_band_eV": 0.9, "below_conduction_band_eV": 3.03}, {"charges": "0/-1", "above_valence_band_eV": null, "below_conduction_band_eV": null}, {"charges": "-1/-3", "above_valence_band_eV": null, "below_conduction_band_eV": null}], "formation_energy_with_fermi_level_at_valence_band_top_eV": {"+3": null, "+2": null, "+1": 4.14, "0": 5.04, "-1": null, "-3": 7.77}, "formation_energy_with_fermi_level_in_mid_gap_eV": 1.87, "growth_for_these_energies": {"favours_the_defect": "most", "chemical_potentials_from_elements_at_0_K_eV": {"Sc": -8.07}, "in_equilibrium_with": ["O₂ gas at 1000 K and 1 bar", "solid Sc₂W₃O₁₂ from the Materials Project"]}, "opposite_growth": {"chemical_potentials_from_elements_at_0_K_eV": {"Sc": -5.37}, "in_equilibrium_with": ["solid Sc₆WO₁₂ from Alexandria", "solid W₁₇O₄₇ from the Materials Project"], "adds_to_formation_energy_eV": 2.7}, "unpaired_electrons": {"+3": 0, "+2": 1, "+1": 0, "0": 1, "-1": 0, "-3": 0}}, "ground_state": {"method": "r²SCAN", "program": "our DFT code", "energy_above_hull_meV_per_atom": 9, "magnetic_order": "none"}, "notes_on_the_results": {"notes": ["Charges from +3 to −3 were calculated, in a supercell of 72 atoms whose images lie 9.5 Å apart. There, at one mean-value k-point, away from Γ, VASP relaxed 47 defect structures with PBEsol, and then, with r²SCAN, the best at each charge that the defect held. A relaxation stops, often at its first step in the second functional, once it is predicted to gain under 4 meV more in the first or 8 meV in the second, and that gain is counted. One that runs out of steps may have up to 50 meV left. The size correction (after Kumagai and Oba) uses a static permittivity of 34.", "Aligned by the mean electrostatic potential, HSE06's valence-band top lies 0.66 eV below r²SCAN's, and its conduction-band bottom 0.45 eV above r²SCAN's, whose gap is 2.81 eV with the supercell's settings. These values leave out spin–orbit coupling, which narrows the ground state's gap by 0.10 eV. Unless it is said below, a deep level stays put while those edges move, so its depth changes by that edge's shift.", "At a charge of −3, its 6 nearest O (at first 2.10 Å away) move about 0.1 Å outwards. At a charge of 0, with one unpaired electron and 85% of the atoms' spin on two O, one O atom nearby moves 1.1 Å, and then has 1 O at 1.34 Å, while one other O atom moves 0.6 Å. At a charge of +1, one O atom nearby moves 2.0 Å, into the empty site, and then has 2 O at 1.47 Å. At a charge of +2, with one unpaired electron and 69% of the atoms' spin on two O, one O atom nearby moves 2.2 Å, into the empty site, and then has 2 O at 1.36 Å. At a charge of +3, one O atom nearby moves 1.3 Å towards the site, and then has 1 O at 1.35 Å, while one other O atom moves 1.2 Å towards the site, and 4 atoms have between them formed 2 O–O bonds of 1.36 Å.", "Where this defect's charge is +3, +2 or +1, an atom has left its site, or a carrier lies some way off, so the defect has no clear centre. The size correction's point charge is then put at whichever of several places, among the defect's parts, makes the correction largest. One point charge describes so extended a defect only roughly, so those energies and their levels are less sure.", "The closed shell at a charge of −1 came out unstable beside a stable open one, from whose structure it wasn't started. So a lower form or spin of it may have been missed, and its energy and levels aren't settled. With the Fermi level at the valence-band top, W on Sc's site and a distant vacancy of W together cost 2.5 eV less, so there this vacancy may turn into such a pair.", "These numbers aren't settled, and are only for information. The charges that came out stable are +3, +2, +1, 0 and −3. With the Fermi level at the valence-band top, the formation energy came out at 6.55 eV at a charge of −1. Counted from the valence-band top, the runs put the level (0/−3) at 0.91 eV.", "With the Fermi level at the valence-band top, the formation energy is 7.11 eV at a charge of −2. By these runs that charge is never stable.", "O₂ is taken as no richer than at 1000 K and 1 bar, and all else is at 0 K. With the Fermi level less than 1.34 eV below the conduction-band bottom its energy is below zero, so it would form until it had pushed the Fermi level back.", "The level (+3/+2) lies inside r²SCAN's own valence band, and would leave the gap if it moved with that edge to HSE06's. By this method, the last hole at a charge of +3 is bound hardly more deeply, if at all, than one that traps itself in the perfect crystal, which gains 0.43 eV with its self-interaction avoided. So it may belong or pass to the host, and that charge may not be stable. The charge +1 is stable by only 0.01 eV, which is within this method's error, so it may not be stable at all. Its structure at a charge of −1 isn't described here, and may differ by bonds that are broken or made. Only the nearest neighbours are listed, so longer bonds may be left out. In such a compound of W, HSE06's gap may be too wide as well as too narrow, and the levels' depths err with it. The edges' error also passes into the formation energies of charged states, and of those with a shallow or localised carrier.", "At one or more charges, the potentials at the distant atoms, on which the correction for the supercell's size is aligned, disagree among themselves. So that correction is unusually uncertain there, and the values that it's likeliest to spoil aren't given.", "The remaining notes are on the crystal's structure and ground state.", "The crystal lies 9 meV per atom above another structure of this formula, one built by analogy with a form of Sc₂TeO₆, in space group P321."], "on_the_method": {"known_error": "This sort of defect wasn't checked systematically, but donors' levels deeper than 0.1 eV were 0.4 eV from measured ones on average, and anion vacancies' 0.6 eV; formation energies were 0.5 eV off for Schottky and Frenkel pairs, nearly all in halides, and a like calculation of neutral oxygen vacancies was 0.8 eV off."}}, "run_times": {"this_property": ["Our DFT code, r²SCAN single point (18 atoms, 75 k-points): 6 s on 4 vCPUs (AMD EPYC).", "Our DFT code, HSE06 single point with band energies (18 atoms, 75 k-points, bands at 3 k-points): 92 s on 16 vCPUs (AMD EPYC).", "Our DFT code, r²SCAN single point with band energies (18 atoms, 108 k-points, bands at 4 k-points): 9 s on 4 vCPUs (AMD EPYC).", "Our DFT code, r²SCAN DFPT Γ-point phonons, permittivity and Born charges with their ground state (18 atoms, 64 k-points, further k-points of its own for the field's response): 36 s on 16 vCPUs (AMD EPYC).", "pydefect, finite-size charge corrections, 61 runs: 2 to 7 s each on 4 vCPUs (AMD EPYC), summing to 3.0 min.", "Its runs, timed or not, include those on the perfect crystal, and any on an element, but not those behind its hull of competing phases."]}}